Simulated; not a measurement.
{"material": "amorphous Ta₉₅Hf₅ oxide", "nominal_atomic_percent": {"Hf": 1.44, "O": 71.22, "Ta": 27.34}, "how_its_cells_were_made": "The learned potential PET-MAD-S 1.6 cooled 6 melts of about 100 atoms (starting temperature 4100 to 4400 K) at 91 to 97 K/ps, with its pressure corrected to DFT's, to 45% of their starting temperature, and then to 300 K in a few ps. VASP, in r²SCAN+rVV10 without spin, then relaxed each glass's atoms and volume at 0 K. Springs kept the hot anions from pairing. So fast a quench leaves more disorder than a real glass has, and the composition may really crystallise or unmix.", "cell": "Number 6 of 6. One cell's values scatter about the glass's.", "atoms_in_the_cell": {"Hf": 1, "O": 72, "Ta": 28}, "structure": {"method": "A learned potential's quench, last relaxed in r²SCAN+rVV10 by our DFT code.", "cubic_cell_side_angstrom": 11.282, "positions_angstrom": {"Hf": [[1.22, 2.9, 1.9]], "O": [[5.78, 10.04, 4.16], [8.91, 3.72, 3.96], [4.61, 0.99, 5.39], [9.08, 6.29, 2.57], [1.68, 0.91, 1.38], [3.36, 4.49, 5.92], [6.3, 10.11, 6.81], [3.67, 10.3, 0.6], [3.57, 7.76, 10.51], [8.65, 2.39, 1.53], [0.53, 9.85, 7.94], [2.82, 8.59, 2.21], [7.65, 4.88, 5.86], [6.2, 1.77, 7.81], [7.55, 3.79, 10.61], [3.72, 9.47, 5.76], [1.71, 6.3, 3.86], [8.43, 0.13, 7.98], [9.64, 9.41, 3.48], [1.21, 0.02, 5.23], [11.12, 3.48, 5.82], [11.06, 2.21, 3.21], [8.43, 6.4, 9.9], [5.15, 10.11, 9.28], [6.69, 4.65, 8.25], [10.3, 11.18, 9.89], [2.94, 0.18, 7.6], [8.7, 2.63, 6.86], [0.66, 8.75, 5.48], [4.81, 4.79, 10.2], [9.88, 4.89, 8.05], [10.0, 11.21, 1.29], [8.67, 6.98, 6.7], [3.35, 11.14, 3.49], [3.47, 2.7, 9.09], [2.07, 2.7, 3.8], [5.23, 7.78, 7.2], [0.95, 3.43, 8.4], [0.66, 10.12, 3.04], [2.81, 8.64, 8.26], [0.76, 9.93, 0.53], [10.15, 0.81, 4.78], [6.95, 5.98, 0.73], [0.1, 7.11, 8.08], [4.65, 1.34, 11.07], [2.41, 6.86, 6.43], [9.18, 8.37, 0.68], [2.42, 2.11, 6.1], [0.3, 4.66, 2.23], [4.56, 6.56, 1.65], [5.37, 3.66, 1.12], [10.2, 6.24, 4.75], [7.43, 1.23, 4.03], [4.05, 4.65, 3.58], [9.74, 2.56, 9.47], [1.43, 0.96, 9.84], [0.06, 7.62, 1.97], [4.76, 2.22, 3.26], [7.23, 7.74, 4.83], [0.14, 1.37, 7.22], [2.61, 3.52, 0.56], [9.83, 4.98, 0.26], [5.64, 3.26, 5.61], [5.92, 7.17, 9.6], [6.1, 0.23, 1.8], [11.08, 2.35, 0.45], [6.85, 5.4, 3.43], [6.98, 0.12, 10.23], [9.7, 9.9, 6.31], [5.84, 9.06, 0.63], [9.34, 8.68, 8.86], [4.63, 7.26, 4.61]], "Ta": [[6.55, 5.44, 9.96], [7.0, 3.4, 6.89], [10.77, 10.18, 4.83], [9.49, 6.74, 8.25], [9.08, 2.1, 3.37], [4.14, 8.26, 0.89], [3.88, 2.94, 4.88], [9.99, 10.26, 8.23], [5.7, 8.69, 5.51], [11.24, 6.21, 3.15], [10.44, 3.09, 7.74], [5.43, 5.06, 2.31], [8.26, 6.12, 4.66], [0.18, 0.46, 11.24], [2.0, 1.82, 8.28], [3.08, 11.16, 5.76], [4.11, 3.13, 10.88], [5.56, 10.96, 0.09], [3.22, 6.1, 4.95], [2.33, 10.46, 2.11], [0.58, 1.99, 5.07], [5.72, 0.61, 3.61], [9.23, 3.23, 11.18], [10.46, 9.43, 1.72], [8.74, 6.52, 0.73], [1.29, 8.22, 7.2], [4.57, 8.36, 8.85], [6.64, 0.03, 8.26]]}}, "density": {"method": "The volume that VASP's r²SCAN+rVV10 gave after the learned potential's quench.", "known_error": "It was 4% from the measured density (root mean square) in 45 oxide glasses and dense films.", "g_per_cm3": 7.4}, "thermal_conductivity": {"method": "Calculated by the harmonic theory of Allen and Feldman, in r²SCAN+rVV10 without spin, by our plane-wave PAW DFT code. That relaxed the cell's atoms again at its volume, to 0.003 eV/Å, and found its force constants by perturbation theory, at 500 eV and Γ. They were interpolated to 4×4×4 wavevectors, with the long-ranged forces of the Born charges. A mode's diffusivity sums its couplings to the others by the heat flux, and we gave that sum's delta function a Gaussian's standard deviation of 1.1 meV, which is four spacings of the lower half of the modes. The modes have Bose–Einstein statistics, and the structure is frozen at every temperature. Anharmonicity, the long free paths of sound waves, any electrons' heat and a film's interfaces are left out.", "known_error": "It usually reads low, and it failed its check on films. For about 55 bulk oxide glasses at room temperature, it gave a median 0.8 of the measured value, and 0.65 to 1.1 for eight in ten. About a quarter of those were measured as diffusivities, which we multiplied by our own heat capacities. For 19 oxide and nitride films the median was 0.8 too, but that range was 0.5 to 1.6, and it predicted the changes between one laboratory's films no better than assuming none. In–Zn and In–Ga–Zn oxides read 0.45 to 0.75, and no oxide of Hf or Zr could be checked. Other temperatures are nearly unchecked, and the cold values can be much lower still, as Si₃N₄'s was at 100 K.", "at_300_k_w_per_m_k": 0.617, "along_x_y_and_z_at_300_k_w_per_m_k": [0.579, 0.611, 0.662], "by_temperature_w_per_m_k": {"100 K": 0.341, "150 K": 0.448, "200 K": 0.523, "250 K": 0.577, "300 K": 0.617, "400 K": 0.671, "500 K": 0.703, "600 K": 0.723}}, "dielectric_response": {"method": "Perturbation theory in r²SCAN+rVV10 by our DFT code, on a shifted 2×2×2 mesh, with the ions' part from the harmonic modes at Γ. One soft mode can dominate that part in a cell.", "known_error": "These weren't themselves checked against measurements. In 356 oxide cells both constants were a median 2% above those of a method in VASP, whose static constant erred by about 25% against measured oxides. That one was 1.6 to 1.8 times too high for five of nine films with much La or Zr, and only 0.4 to 0.6 of the four highest measured constants, those of Nb₂O₅, SrTa₂O₆, LaLuO₃ and a bismuth borate.", "electronic_dielectric_constant": 4.19, "static_dielectric_constant": 18.5, "mean_born_charges_e": {"Hf": 5.83, "O": -2.48, "Ta": 6.18}}, "run_times": ["r²SCAN+rVV10 relaxation, perturbation theory with a field and Allen–Feldman sums in our DFT code (101 atoms): 649 s on 16 vCPUs (AMD EPYC)."]}